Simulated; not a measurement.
{"formula": "CsPbVO4", "space_group": "P2_1/m", "property": "effective masses", "method": {"name": "r²SCAN without spin–orbit coupling or phonons, as the bare bands' conductivity masses, averaged over each edge's carriers at 300 K", "program": "The DFT code and BoltzTraP2 26.3.1"}, "notes": ["A carrier's mass is the harmonic mean over directions.", "The distance to the next band is the least at one k-point, among the states within 0.1 eV of the edge.", "Spin–orbit coupling on its heavy atoms can change the masses markedly.", "Values are capped at 50 mₑ. A heavier mass is only rough, and the interpolation's noise can make it far too light.", "Coordinates of k are in the reciprocal axes of the conventional cell.", "The remaining notes are on the crystal's structure and ground state.", "In a chromate or an alkali metal's vanadate, the gap in r²SCAN can be too wide, as four were by 15 to 23% in our tests.", "With spin–orbit coupling a gap in r²SCAN is usually too narrow, so it needn't be nearer the real one than the gap without."], "caution": "Some of these results are doubtful; see the notes after them.", "structure": {"cell": {"a": 6.522, "b": 6.028, "c": 7.81, "beta": 107.38}, "sites": [["Cs", "2e", 0.2212, 0.25, 0.4503], ["Pb", "2e", 0.2778, 0.25, 0.961], ["V", "2e", 0.7576, 0.25, 0.8384], ["O", "2e", 0.878, 0.25, 0.676], ["O", "2e", 0.9533, 0.25, 0.0411], ["O", "4f", 0.4047, 0.5172, 0.1783]], "relaxed_in": "r²SCAN", "starting_structure": "a calculated one from the Alexandria database"}, "values": {"electron_mass_mₑ": 4.4, "electron_masses_by_direction_mₑ": {"along a": 2.8, "along b": 3.5, "normal to the ab plane": 30}, "electron_density_of_states_mass_mₑ": 4.7, "effective_density_of_conduction_states_at_300_K_per_cm3": 2.6e+20, "conduction_bottom_at": "zone-boundary point k = (0.5, 0, −0.5)", "distance_to_the_next_conduction_band_eV": 0.01, "hole_mass_mₑ": 2.6, "hole_masses_by_direction_mₑ": {"along a": 1.2, "along b": 3.3, "normal to the ab plane": "over 50"}, "hole_density_of_states_mass_mₑ": 6.3, "effective_density_of_valence_states_at_300_K_per_cm3": 3.9e+20, "valence_top_at": "zone-boundary point k = (0.5, 0.5, 0)", "distance_to_the_next_valence_band_eV": 0.0}, "ground_state": {"method": "r²SCAN", "program": "dft", "energy_above_hull_meV_per_atom": 10, "magnetic_order": "none"}, "notes_on_the_results": {"notes": ["Holes, whose edge lies at the zone-boundary point k = (0.5, 0.5, 0): 1.20 mₑ along a, 3.29 along b and 74 normal to the ab plane, with a harmonic mean of 2.61. Their density-of-states mass, with all bands and valleys, is 6.27 mₑ. Two bands meet at the edge, to within 5 meV.", "The remaining notes are on the crystal's structure and ground state.", "The crystal lies 10 meV per atom above another structure of this formula, one built by analogy with a form of CsPbPO₄, in space group Pnma."], "on_the_method": {"known_error": "We have no test on bands as narrow as its electrons', whose masses depend strongly on the functional, and whose real carriers often hop as small polarons."}}, "run_times": {"this_property": ["r²SCAN single point with band energies, 5 runs (14 atoms, 36 k-points): from 9 s (bands at 63 k-points) to 20 s (bands at 320 k-points) on 16 vCPUs (Intel Xeon), summing to 78 s.", "r²SCAN single point with band energies (14 atoms, 36 k-points, bands at 1 k-point): 15 s on 4 vCPUs (Intel Xeon).", "BoltzTraP2, band interpolation and Boltzmann transport (14 atoms, 7 bands, 574 irreducible k-points): 6 s on 4 vCPUs (AMD EPYC).", "Together these used 22 vCPU-minutes."]}}